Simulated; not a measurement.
{"formula": "Rb3SbO4", "space_group": "I-42m", "property": "refractive index and optical absorption", "method": {"name": "r²SCAN+rVV10 by independent particles, moved to HSE06's gap, without excitons, local fields, phonons or spin–orbit coupling", "program": "dft", "known_error": "In our tests on 54 crystals with direct gaps over 1.2 eV, it missed the refractive index measured below the gap by 3% on average, while Abbe numbers were about a quarter too high, and absorption near the edge was often only half the measured."}, "notes": ["If p, d or f levels of Sb form a band edge, spin–orbit coupling mixes them, which can brighten a weak or forbidden transition, though not one that parity forbids.", "The remaining notes are on the crystal's structure and ground state.", "The gap in r²SCAN+rVV10 is typically 20 to 30% too narrow, by our tests."], "caution": "The crystal's structure or ground state is in some doubt; see the notes after the results.", "structure": {"cell": {"a": 5.95, "c": 10.925}, "sites": [["Rb", "2a", 0, 0, 0], ["Rb", "4d", 0, 0.5, 0.25], ["Sb", "2b", 0, 0, 0.5], ["O", "8i", 0.1845, 0.1845, 0.4019]], "relaxed_in": "r²SCAN+rVV10", "starting_structure": "a calculated one, made by putting other elements into a structure from the Materials Project or the Crystallography Open Database and relaxing it with the learned potential PET-OMat"}, "values": {"refractive_index_at_long_wavelengths": 1.6, "electronic_permittivity": 2.57, "refractive_index_at_589_nm": 1.63, "birefringence_at_long_wavelengths": 0.001, "birefringence_at_589_nm": 0.002, "abbe_number": 34, "onset_of_direct_absorption_at_1_per_μm_eV": 4.76, "onset_above_band_gap_eV": 0.62, "onset_of_direct_absorption_at_10_per_μm_eV": 5.1, "direct_absorption_at_589_nm_per_μm": 0, "efficiency_of_an_ideal_solar_cell_0.5_μm_thick_by_direct_absorption_percent": 0.0}, "ground_state": {"method": "r²SCAN+rVV10", "program": "dft", "energy_above_hull_meV_per_atom": 61, "magnetic_order": "none"}, "notes_on_the_results": {"notes": ["Every transition is moved up by 1.17 eV, which makes the least direct gap 4.22 eV, as in HSE06. The band gap in HSE06 is 4.13 eV, and without phonons nothing is absorbed between the two.", "The transition across r²SCAN+rVV10's least direct gap, at Γ, is forbidden or nearly so: its Kane energy 2|p|²/m is under 0.01 eV. The first transition at that point whose mean Kane energy is 1 eV or more lies 0.54 eV higher.", "Direct absorption that is under 1 per μm, but can still matter in a thick piece, begins at the least direct gap of 4.22 eV.", "The polarisations' onsets lie close together: their spread, from where one reaches 1 per μm to where all do, is 0.01 eV.", "Up to 11 eV, the mean ε₂, smoothed by 0.1 eV, has 5 peaks, of which the lowest in energy and the most prominent are 2.6 at 6.4 eV, 1.9 at 8.0 eV, 1.9 at 8.6 eV and 3.4 at 10.7 eV.", "The onsets share the error of HSE06's gap. In our tests on crystals other than halides to which it gave 4 to 6 eV, HSE06 missed 14 measured band gaps by 0.4 eV on average, nearly always too narrow, and 28 edges of absorption by as much, either way.", "The remaining notes are on the crystal's structure and ground state.", "The crystal lies 61 meV per atom above another structure of this formula, one from Alexandria in space group Pnma."]}, "run_times": {"this_property": ["HSE06 single point with band energies (8 atoms, 75 k-points, bands at 4 k-points): 16 s on 16 vCPUs (Intel Xeon).", "r²SCAN+rVV10 single point with independent-particle optics (8 atoms, 5×5×5 k-mesh, 69 bands, k·p interpolation between the k-points): 27 s on 4 vCPUs (Intel Xeon).", "r²SCAN+rVV10 single point with independent-particle optics (8 atoms, 5×5×5 k-mesh, 1 k-point for the optics, 17 empty bands): 22 s on 4 vCPUs (Intel Xeon).", "Together these used 7.5 vCPU-minutes."]}}